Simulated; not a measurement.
{"formula": "Ca4RhAu3", "space_group": "R-3m", "property": "Bader charges", "method": {"name": "r²SCAN, with Bader's analysis of the density", "program": "our DFT code", "known_error": "In our tests on over 100 crystals, our DFT code's and VASP's mean charges of an element differed by 0.01 e in the median, and by about 0.3 e at most, in perchlorates, where our DFT code's match a calculation with all the electrons."}, "notes": ["Sites are numbered by element in the order of the structure's list, and are given only where an element's atoms differ by 0.05 e or more.", "A Bader charge is not an oxidation state: in a salt it's usually smaller, and in an alloy it also counts how the atoms share the space.", "Our own script averages the atoms' charges, and gives any maximum of the density on a bond between two like atoms of a non-metal or metalloid to those atoms.", "Electrons between the atoms, as in an electride, count as an atom's unless the density has a maximum there.", "The values leave out spin–orbit coupling."], "structure": {"cell": {"a": 5.027, "c": 24.657}, "sites": [["Ca", "6c", 0, 0, 0.1217], ["Ca", "6c", 0, 0, 0.3724], ["Rh", "3a", 0, 0, 0], ["Au", "3b", 0, 0, 0.5], ["Au", "6c", 0, 0, 0.2514]], "relaxed_in": "r²SCAN", "starting_structure": "a calculated one from the Alexandria database"}, "values": {"mean_charges_e": {"Ca": 1.36, "Rh": -1.47, "Au": -1.32}, "charges_of_unlike_sites_e": {"Au1": -1.26, "Au2": -1.35}, "mean_basin_volumes_Å3": {"Ca": 13.5, "Rh": 30.4, "Au": 31.9}}, "ground_state": {"method": "r²SCAN", "program": "our DFT code", "energy_above_hull_meV_per_atom": 47, "magnetic_order": "none"}, "run_times": {"this_property": ["Our DFT code, r²SCAN single point with Bader charges (8 atoms, 500 k-points): 13 s on 4 vCPUs (AMD EPYC)."]}}